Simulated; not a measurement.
{"material": "amorphous Si₃₀Te₅₀S₂₀", "nominal_atomic_percent": {"S": 20.0, "Si": 30.0, "Te": 50.0}, "how_its_cells_were_made": "A learned potential (a NEP) cooled 6 melts of about 100 atoms (starting temperature 1200 K) at 0.7 K/ps, under 0.3 GPa, and another, PET-MAD, annealed them. VASP, in r²SCAN+rVV10 without spin, then relaxed each glass's atoms and volume at 0 K. The melts were cooled under a load, which was chosen to bring six trial glasses near their measured densities. So fast a quench leaves more disorder than a real glass has, and the composition may really crystallise or unmix.", "cell": "Number 4 of 6. One cell's values scatter about the glass's.", "atoms_in_the_cell": {"S": 20, "Si": 30, "Te": 50}, "structure": {"method": "A learned potential's quench, last relaxed in r²SCAN+rVV10 by our DFT code.", "cubic_cell_side_angstrom": 15.009, "positions_angstrom": {"S": [[14.53, 13.89, 12.74], [6.23, 14.57, 3.25], [10.19, 3.53, 8.59], [3.04, 11.56, 7.46], [4.38, 8.3, 6.59], [1.67, 3.05, 3.74], [7.33, 4.02, 1.71], [3.25, 8.68, 9.61], [14.47, 12.05, 7.51], [9.3, 0.45, 8.2], [6.69, 2.82, 8.81], [13.38, 2.74, 4.98], [12.17, 11.53, 13.57], [12.69, 14.34, 5.38], [8.9, 12.74, 4.6], [14.31, 4.0, 1.76], [0.97, 9.14, 6.84], [0.63, 0.36, 6.3], [10.9, 5.49, 5.9], [7.08, 7.55, 1.56]], "Si": [[7.52, 5.97, 7.36], [7.11, 12.18, 5.67], [12.73, 14.97, 13.25], [7.45, 8.07, 14.54], [12.39, 8.97, 3.43], [14.74, 3.98, 3.86], [4.88, 12.92, 3.0], [0.45, 9.21, 13.28], [14.17, 0.74, 4.74], [8.51, 12.06, 9.13], [10.14, 7.3, 5.06], [13.35, 10.57, 0.08], [7.62, 14.23, 8.74], [1.17, 11.24, 6.47], [8.76, 4.19, 0.09], [11.26, 2.19, 14.63], [5.87, 4.28, 7.42], [4.52, 7.34, 8.51], [8.53, 2.41, 7.8], [13.49, 12.19, 11.97], [12.14, 13.19, 10.28], [14.07, 14.11, 7.01], [6.2, 12.95, 12.13], [9.79, 5.46, 7.74], [8.25, 13.9, 2.89], [3.84, 7.57, 14.52], [2.93, 9.45, 7.64], [6.01, 5.69, 1.47], [0.74, 2.39, 1.9], [6.2, 13.48, 14.51]], "Te": [[9.08, 2.42, 13.32], [10.64, 14.38, 11.85], [13.32, 0.1, 9.17], [5.89, 14.06, 6.93], [8.27, 3.05, 5.35], [3.67, 1.69, 10.75], [3.04, 13.92, 4.37], [1.29, 11.84, 4.04], [11.45, 9.38, 5.73], [7.62, 7.31, 5.23], [8.26, 12.53, 0.64], [10.82, 7.2, 13.41], [4.18, 1.49, 1.46], [10.6, 7.4, 2.61], [9.62, 0.89, 2.77], [3.04, 14.65, 12.49], [6.76, 0.13, 10.96], [1.07, 2.67, 11.14], [10.96, 11.62, 8.73], [1.95, 7.24, 12.88], [7.96, 11.26, 11.46], [11.03, 4.18, 1.16], [12.29, 11.23, 2.26], [2.09, 2.38, 14.82], [4.76, 5.25, 14.34], [6.23, 1.05, 14.78], [3.63, 4.97, 8.37], [14.79, 8.15, 3.22], [13.24, 2.44, 13.08], [14.83, 0.13, 2.4], [14.89, 3.62, 8.85], [14.8, 6.18, 9.98], [5.49, 9.16, 13.41], [3.36, 8.17, 1.93], [13.15, 7.58, 8.36], [0.85, 10.92, 0.09], [15.01, 10.36, 11.09], [4.12, 12.55, 0.59], [8.14, 5.95, 13.27], [7.64, 10.44, 7.41], [14.64, 6.16, 5.11], [10.53, 7.35, 9.23], [5.69, 10.82, 4.07], [11.53, 14.87, 0.51], [9.5, 9.51, 14.42], [5.53, 3.11, 5.21], [4.3, 5.89, 3.29], [3.88, 12.26, 11.4], [13.47, 8.1, 14.53], [6.86, 7.3, 9.44]]}}, "density": {"method": "The volume that VASP's r²SCAN+rVV10 gave after the learned potential's quench.", "known_error": "It was about 4% under the measured density in 32 chalcogenide glasses and films.", "g_per_cm3": 3.86}, "thermal_conductivity": {"method": "Calculated by the harmonic theory of Allen and Feldman, in r²SCAN+rVV10 without spin, by our plane-wave PAW DFT code. That relaxed the cell's atoms again at its volume, to 0.003 eV/Å, and found its force constants by perturbation theory, at 300 eV and Γ. They were interpolated to 4×4×4 wavevectors, with the long-ranged forces of the Born charges. A mode's diffusivity sums its couplings to the others by the heat flux, and we gave that sum's delta function a Gaussian's standard deviation of 0.47 meV, which is four spacings of the lower half of the modes. The modes have Bose–Einstein statistics, and the structure is frozen at every temperature. Anharmonicity, the long free paths of sound waves, any electrons' heat and a film's interfaces are left out.", "known_error": "It usually reads low, and it failed its check on changes. For about 35 chalcogenide glasses and films at room temperature, it gave a median of about 0.75 of the measured value, and 0.6 to 1.15 for eight in ten. Most bulk selenides read about 0.7, as did Ge₂Sb₂Te₅, the best-measured film, while one laboratory's films and two Te-rich glasses mostly read high. It followed the changes among bulk Ge–Ga–Se glasses, but among like tellurides it did worse than assuming none. Other temperatures are unchecked, and many such glasses soften or crystallise below 600 K.", "at_300_k_w_per_m_k": 0.117, "along_x_y_and_z_at_300_k_w_per_m_k": [0.127, 0.105, 0.119], "by_temperature_w_per_m_k": {"100 K": 0.104, "150 K": 0.11, "200 K": 0.113, "250 K": 0.115, "300 K": 0.117, "400 K": 0.118, "500 K": 0.119, "600 K": 0.119}}, "dielectric_response": {"method": "Perturbation theory in r²SCAN+rVV10 by our DFT code, on one shifted k-point, with the ions' part from the harmonic modes at Γ. One soft mode can dominate that part in a cell.", "known_error": "These weren't checked against measurements, and defect levels in a quenched cell's gap can inflate them. In 99 chalcogenide cells the electronic constant was a median 6% above that of a method in VASP, and the static one 9%. In this cell, the program warned that the k-points may be too few for this response.", "electronic_dielectric_constant": 7.21, "static_dielectric_constant": 9.78, "mean_born_charges_e": {"S": -1.58, "Si": 2.06, "Te": -0.6}}, "run_times": ["r²SCAN+rVV10 relaxation, perturbation theory with a field and Allen–Feldman sums in our DFT code (100 atoms): 891 s on 16 vCPUs (AMD EPYC)."]}